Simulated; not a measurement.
{"formula": "Ba2YGaTe5", "space_group": "Cmc2_1", "property": "the gap and the moments in a hybrid functional", "method": {"name": "a hybrid functional, starting from the crystal as relaxed in r²SCAN+rVV10", "program": "dft", "settings": {"hybrid": "r2SCANh"}, "run_in": "r²SCANh", "as_run": ["The DFT code calculated the crystal as relaxed in r²SCAN+rVV10, with no atom moved, in r²SCANh, which has 10% exact exchange at every range, with the rest of exchange and correlation from r²SCAN."], "in_general": "Bands and any moments are made self-consistent in the hybrid from the ground state's magnetic order, with atoms held and without spin–orbit coupling. The less a crystal screens, the more exact exchange it needs. In our tests against 125 nonmagnetic solids' measured gaps, HSE06 was mostly nearer where PBE0 gave under 5 eV, which averaged 0.5 too wide. PBE0 was nearer above. Beyond 6.5 eV both fell short. The DFT code gives the levels and the moments, and our own scripts find the band edges among them.", "caveats": ["Spin–orbit coupling, which is left out, may narrow this gap. In our tests on 257 tellurides, pooled over methods from PBE and r²SCAN to hybrids and G₀W₀, it took 0.2 eV off the gap in the median, and up to 0.6."]}, "notes": ["The DFT code calculated the crystal as relaxed in r²SCAN+rVV10, with no atom moved, in r²SCANh, which has 10% exact exchange at every range, with the rest of exchange and correlation from r²SCAN."], "values": {"band_gap_by_r²SCANh_in_eV": 1.17}, "structure": {"cell": {"a": 4.467, "b": 20.16, "c": 14.149}, "sites": [["Ba", "4a", 0, 0.1215, 0], ["Ba", "4a", 0, 0.1268, 0.3612], ["Y", "4a", 0, 0.204, 0.6625], ["Ga", "4a", 0, 0.4405, 0.2609], ["Te", "4a", 0, 0.0439, 0.653], ["Te", "4a", 0, 0.2969, 0.0175], ["Te", "4a", 0, 0.3126, 0.3168], ["Te", "4a", 0, 0.3518, 0.6795], ["Te", "4a", 0, 0.4984, 0.9207]], "relaxed_in": "r²SCAN+rVV10", "starting_structure": "a measured one from the Crystallography Open Database"}, "notes_on_the_results": {"notes": ["Band gap (r²SCANh): 1.17 eV, direct, at Γ. Spin–orbit coupling, which is left out, may narrow this gap. In our tests on 257 tellurides, pooled over methods from PBE and r²SCAN to hybrids and G₀W₀, it took 0.2 eV off the gap in the median, and up to 0.6. r²SCAN+rVV10's own gap is 0.70 eV, and direct."]}, "run_times": {"this_calculation": ["r²SCANh single point (18 atoms, 24 k-points): 52 s on 32 vCPUs (Intel Xeon).", "r²SCANh single point with band energies (18 atoms, 24 k-points, bands at 3 k-points): 41 s on 32 vCPUs (AMD EPYC).", "Together these used 50 vCPU-minutes."]}}